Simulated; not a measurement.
{"formula": "Cs2TlAgBr6", "space_group": "Fm-3m", "property": "relaxed structure and ground state", "method": {"name": "AM05", "program": "VASP 6.6.1", "in_general": "The crystal is relaxed with density functional theory in VASP, a plane-wave PAW code, using AM05, a GGA functional, with spin. DFT starts from a learned potential's guess (PET-MAD or PET-OMat) where that lies near the starting structure, and from the starting structure too where the guess goes far. A few collinear magnetic orders are tried wherever a moment survives, and the relaxation keeps the starting symmetry unless such an order lowers it. All this is at 0 K, for perfectly ordered crystals, without zero-point energy, spin–orbit coupling, a Hubbard U or long-range dispersion forces. VASP gives the energies, forces and stresses, and our own optimiser moves the atoms and the cell, with the stress corrected for the finite cutoff."}, "structure": {"cell": {"a": 11.123}, "sites": [["Cs", "8c", 0.25, 0.25, 0.25], ["Tl", "4a", 0, 0, 0], ["Ag", "4b", 0.5, 0.5, 0.5], ["Br", "24e", 0.254, 0, 0]], "relaxed_in": "AM05", "starting_structure": "a calculated one from the Materials Project", "before_relaxation": {"space_group": "Fm-3m", "cell": {"a": 11.148}, "sites": [["Cs", "8c", 0.25, 0.25, 0.25], ["Tl", "4a", 0, 0, 0], ["Ag", "4b", 0.5, 0.5, 0.5], ["Br", "24e", 0.2515, 0, 0]]}}, "values": {"volume_Å3_per_atom": 34.4, "density_g_per_cm3": 5.1, "formation_energy_eV_per_atom": -1.007, "band_gap_eV": 0.0, "magnetic_order": "none"}, "notes_on_the_results": {"notes": ["Relaxed Cs₂TlAgBr₆: space group Fm-3m, 10 atoms in the primitive cell, 34.40 Å³ per atom, 5.10 g/cm³", "Neighbours: Cs has 12 Br at 3.93 Å [CsBr₁₂ cuboctahedron]. Tl has 6 Br at 2.83 Å [TlBr₆ octahedron]. Ag has 6 Br at 2.74 Å [AgBr₆ octahedron]. Br has 1 Ag at 2.74 Å, 1 Tl at 2.83 Å (Ag–Br–Tl 180°) and 4 Cs at 3.93 Å.", "Formation energy: −1.007 eV per atom, from bcc Cs (space group Im-3m), hcp Tl (space group P6_3/mmc), fcc Ag (space group Fm-3m) and solid Br₂ (space group Cmce).", "Magnetism: no moments. No lower state came from starting with parallel spins.", "Band gap (AM05): none, as the valence and conduction bands overlap, by at least 0.30 eV. The density of states at the Fermi level, averaged over about 0.1 eV, is 0.24 per eV per atom."]}, "run_times": {"this_calculation": ["VASP, AM05 single point, 4 runs (10 atoms): from 38 s (16 k-points, spin-polarised, light settings) to 77 s (5×5×5 k-mesh) on 16 vCPUs (AMD EPYC), summing to 3.2 min.", "The learned potential PET-OMat, finite-difference Hessian to precondition DFT's relaxation, 2 runs (10 atoms): 8 to 11 s each on 4 vCPUs.", "VASP, AM05 relaxation, 2 runs (10 atoms): 1.9 min (5×5×5 k-mesh, 3 steps) and 2.0 min (4×4×4 k-mesh, 4 steps) on 16 vCPUs (AMD EPYC).", "VASP, AM05 single point with band energies (10 atoms, 5×5×5 k-mesh, bands at 119 k-points): 3.5 min on 16 vCPUs (AMD EPYC).", "Together these used 2.8 vCPU-hours."]}}